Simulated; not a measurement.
{"film": "Ir", "face": "Ir(211)", "precursor": "Ir(acac)(CO)2", "co_reactants": ["H2O"], "abbreviations": {"Hacac": "acetylacetone (enol), C5H8O2", "acac": "acetylacetonate, C5H7O2"}, "about": "A calculated cycle of thermal atomic layer deposition (ALD), in growth on one face of the film itself, so it says nothing of nucleation on another material. Its values are calculated, and use a measurement only where they say so. The precursor and the process may never have been tried, and volatility wasn't calculated. * marks an adsorbed species, (g) a gas and (s) a solid. Formulas show which atoms are joined, and no multiple bonds.", "caveat": "In rev-vdW-DF2's tests of this slab with Cl, CO and an adatom, a finer k-mesh than the energies' moved an energy of adsorption by up to 0.008 eV (0.4%), a wider cell (where the site was the same) by 0.009 eV (0.5%), and more held layers by 0.02 eV (1.2%), where the percentages are of those energies' mean size.", "series": ["Thermal ALD on Ir(211) with H2O, in which the metal's precursor changes", "Thermal ALD on Ir(211) from Ir(acac)(CO)2, in which the co-reactant changes", "Thermal ALD from Ir(acac)(CO)2 and H2O, in which the film or its face changes"], "conditions": "Ir(acac)(CO)2 at 10 Pa for 2 s, then H2O at 100 Pa for 10 s, each followed by 5 s in vacuum.", "method": {"slab": "The slab was cut from the crystal at rev-vdW-DF2's lattice (a = 3.859 Å), and is 8.5 Å thick, with its lowest 50% of atoms held. It has (111) terraces three atoms wide, between (100) steps.", "dft": "Plane-wave PAW DFT in our DFT code. Each adsorbed fragment and each step was calculated alone on a slab about 11 to 14 Å wide. Learned potentials proposed poses and paths, and rev-vdW-DF2 gave the structures and the adsorbates' harmonic vibrations. r²SCAN+rVV10, optB88-vdW and RPBE are single points on those. optB88-vdW is close kin to rev-vdW-DF2, so their agreement shows little. RPBE has no dispersion, and can leave a molecule unbound on those structures, which acts as a false barrier to its landing, so its kinetics means little for bulky precursors.", "network": "The steps were listed by rule: the loss of each ligand, the scissions of small fragments, chosen transfers of H and of ligands, and the ways to volatile products. A step outside that list may be faster. A metal complex or silane that any of our cycles doses is taken only in the pose in which it lands, even where a step makes it on the face. Some have a form that is lower by 0.2 to about 2 eV, so such a step can be far too slow. A larger ligand breaks down only by the one or two routes that a rough search with the learned potential PET-MAD found easiest, and takes H in one order. That choice matters: for one Ru precursor, adding other cycles' carbon fragments cut the growth 7 to 600 times, and the precursor's own deposition thousands of times.", "rates": "Harmonic transition-state theory, on the adsorbates' own modes less a saddle's lowest, with those under 50 cm⁻¹ raised to that, and ideal gases with their full entropy. There's no tunnelling, and equivalent paths count once. Diffusion and a molecule's landing in its adsorbed state are assumed to have no barrier. An atom joins or leaves a solid, with no barrier, as a bare adatom. On a flat face a lone one usually lies well above the solid, so the last ligand may leave more easily at a real step or island. A metal atom can also do so with one of the face's O, as at a kink, and in a further run with one halogen. Either can give etching, which may or may not be real. Where DFT's layers of a compound film's own elements, or of Al or Zn, gather into islands, atoms also pass straight between those and the solids, which can speed etching as well as growth, though a step's values are a lone adatom's. Other atoms first have to leave theirs.", "simulation": "Our own mean-field rate equations, with 15 sites a nm² and nothing fitted to measurements, ran from the clean face for up to 100 cycles. Residues can go on building up for thousands, so even a growth that isn't marked as still changing may later fall, or stop. By-products never return, one with a metal, Si or B but no C or H leaves no faster than its vapour pressure in that functional allows (where it isn't also a reactant, and the calculated solids and 100 Pa of O2 can make it up; RPBE's is often many powers of ten above the others', and can give false etching), and the face keeps its structure. In a cycle, residues stay on top and block the face, and a solid that their chemical potentials favour is only noted. The precursor was also run by itself, on the steps that all its cycles on this face share, and once more with its metal's carbides, nitrides, oxides and phosphides free to grow and one atomic layer of the film within reach. Any carbon of its own can also become graphite, with no barrier, in a third such run, and in no other. In those three its own O, and its N except on a nitride, are crowded as its other fragments are. No other solid has a surface of its own, so the model can miss the growth of an oxide that ends a real window. The cycles ended sooner only where they repeated exactly, or were very slow to integrate. Any others are marked as still changing if their deposit varied by over 5% plus 0.005 atoms a nm² in the last 30, unless they swing. A swing's mean can depend on the time steps. Bare foreign adatoms that are under 1e-20 a site name no solid, unless the face also holds islands of them, or bare carbon chains.", "crowding": "A fragment's binding weakens as in DFT's layers of it, or of one with the same two or more atoms other than H, and steeply beyond the densest, which a small cell can make too sharp for a large ligand. Any other, and NH3, is raised by the layer's spreading pressure times its van der Waals footprint, and if it's volatile by at most its binding. Any attraction in DFT's layers is left out, unless single atoms gather into islands. A gas with a calculated vapour pressure counts as volatile above 1e-4 Pa, a sharp switch that can itself start or stop the growth. Only this cycle's own layers lend their curves, so another cycle on this face may crowd the same fragment differently. A molecule that may lie on top of the layer takes almost no room, so one that evaporates slowly can pile up past a layer. A metal complex's saddle is raised as its reactants are, and any other by the mean of its two sides. There are no hydrogen bonds between unlike species, so NH3 and H2O are hindered too much. In 5678 of our rev-vdW-DF2 calculations of a fragment or a saddle in a layer of another, made after this rule was chosen, the mean rise was 0.52 eV, and 0.80 eV by this rule, whose mean error was 0.50 eV (77% of the rises' mean size). 40% of those layers were of O, CO, Cl or F, and 75% on pure metals. A full layer can jam, since a step's products need their whole size in it, which can give a false lack of growth. Growth can be very sensitive to those sizes: making one residue 7% smaller cut one cycle's a hundredfold, and giving fragments that differ only in H their own sizes, in place of one, moved some onsets by over 200 K, in several functionals alike. The model also assumes that H crowds only H, that bare metal atoms crowd only each other, that a co-reactant's own O, N, halogen, Si, B, Al or Zn species crowd only each other (but for O beside a halide or oxide precursor), and that all the rest crowd each other. In DFT's layers those groups do crowd each other. The assumption stands in for a real layer's defects and for reactions on top of it, so the groups' amounts can add up to more than a real face holds. One further run has a single group. Where a layer was calculated in two cells, and its lone fragment binds more strongly in the wider one than in the narrower, that gain is left out, as is any smaller repulsion."}, "checks_against_measurements": ["This model missed our pass mark against published processes (70% of each outcome right, and temperatures within 50 K, better than guessing their median and 75% in order). So did an earlier version, whose cases guided its changes. It ran at its own doses, on flat faces, and is fitted to no case, but wasn't built blind to any. Growth counted, self-limited or not, at any temperature that the paper tried, unless one foreign solid stayed favoured. The figures are rev-vdW-DF2's. Its new cases are too few for a pass. Of 6 processes that grew the metal, it grew it in 3, but all of those are just old cases with one more dose. In 6 that grew an oxide or a nitride, it grew no metal, but nothing else either. For 7 precursors, its temperatures of decomposition were a mean 219 K from the published ones (42% of the absolute temperature; +162 K with its sign), or 120 K (23%; +40 K) if their carbon can become graphite, against 85 K for guessing their median. Many of the published ones are only upper bounds, and one is disputed. On the old cases, which are no test of the changes, it grew the metal in 19 of the 24 that did (RPBE in 4, and rev-vdW-DF2 in 2 if every adsorbate crowds every other), and wrongly in 3 of the 11 that didn't. It was off by 78 K (16%; +58 K) in 18 lowest reported temperatures of growth, against 47 K for guessing, and by 267 K (50%; +255 K) in 8 of decomposition, or 126 K (24%; +37 K) with graphite, against 86 K. Temperatures outside 50 to 650 °C count as those ends, and without graphite 9 of the 15 precursors didn't decompose below 650 °C. Most of the processes that grew the metal burn the ligands of Ru, Rh or Ir, and none confirms the model's growth from a chloride, or of a silicide or an aluminide.", "Against the tabulated enthalpies of 26 whole reactions of 12 precursors (halides, carbonyls and RuO₄), for each molecule of precursor, the mean absolute error was 1.57 eV (47% of the mean size) in rev-vdW-DF2, 1.59 (47%) in r²SCAN+rVV10, 1.94 (57%) in optB88-vdW and 1.76 (52%) in RPBE. Every one was too far uphill in every method, so the methods' spread doesn't show this error. VASP repeated three of them in all but RPBE, and was a further 0.05 to 0.36 eV uphill (2% to 13% of the error). In rev-vdW-DF2, 93 differences between them of over 0.3 eV (5.1 on average) were 15% off, and 95% had the right sign. So rev-vdW-DF2 missed our pass mark (0.5 eV and 15%). For 3 that burn two precursors' ligands, the mean absolute error was 5.53 eV (8.9% of the mean size) in rev-vdW-DF2, 4.46 (7.1%) in r²SCAN+rVV10, 5.67 (9.1%) in optB88-vdW and 4.88 (7.8%) in RPBE. So rev-vdW-DF2 missed our pass mark (the same).", "Against 15 barriers of small molecules on Ru, Rh, Ir and NiAl, derived from measurements (three are those of functionals that match molecular beams, one of them RPBE), the mean absolute error was 0.41 eV (46% of the mean size) in rev-vdW-DF2, 0.50 (55%) in r²SCAN+rVV10, 0.35 (39%) in optB88-vdW and 0.16 (18%) in RPBE. On average rev-vdW-DF2 put the 7 from the gas 0.56 eV (77%) too low, the 5 splittings on the surface 0.29 eV (31%) too low and the 3 recombinations 0.28 eV (22%) too high. In rev-vdW-DF2, 29 differences between them of over 0.2 eV (0.87 on average) were 58% off, and 86% had the right sign. So rev-vdW-DF2 missed our pass mark (0.2 eV and 25%, with differences under 50% off and 85% right in sign). RPBE met it. Trends between faces are barely tested. No measured case had a halogen, a precursor or a large ligand, or was on Mo or a silicide.", "Against 9 binding energies of H, O and small molecules on Ru, Rh and Ir, derived from measurements, the mean absolute error was 0.33 eV (29% of the mean size) in rev-vdW-DF2, 0.49 (43%) in r²SCAN+rVV10, 0.33 (29%) in optB88-vdW and 0.29 (25%) in RPBE. In rev-vdW-DF2, all of them were too strong. RPBE's error is mostly that of NH₃ and two alkanes, which it binds too weakly or not at all. In rev-vdW-DF2, 7 differences between them of over 0.2 eV (0.61 on average) were 25% off, and 100% had the right sign. So rev-vdW-DF2 missed our pass mark (0.2 eV and 25%, with differences under 50% off and 85% right in sign). Trends between faces are barely tested. No measured case had a halogen, a precursor or a large ligand, or was on Mo or a compound."], "this_network": {"fragments": 60, "steps": {"with a saddle": 88, "with no saddle on their lowest proposed path": 2}, "layers": 11}, "how_steps_are_given": "Each functional's list is the reaction energy and the barrier (electronic, in eV), and log10 of the rate constant per second at 200, 300 and 400 °C. All are for the bare face, and count from reactants that lie apart, so crowding changes them. A rate is the constant times each reactant's coverage, and a landing's is for one site at its dose's pressure. The bonds and the prefactor are rev-vdW-DF2's, and the prefactor goes with the electronic barrier at 300 °C. The lists of fastest steps rank only scissions, chosen transfers and desorption, and not additions or most other reverse steps, which may be faster.", "cycle": {"simulation": "rev-vdW-DF2's at 300 °C", "outcome": "self-limited growth", "its last cycle's balance for each Ir atom, to two figures, without traces but with side reactions, which an endless supply of gas can make huge": "Ir(acac)(CO)2(g) + 4.8 H2O(g) → Ir(s) + 0.068 CH3CHO(g) + 0.19 CH2CO(g) + 2.1 CO2(g) + 4.3 CO(g) + 8 H2(g)", "route": "One closed route along that cycle's net flows, for one unit of Ir. Others run beside it, so its net reaction needn't be the balance.", "net": {"reaction": "Ir(acac)(CO)2(g) + 3 H2O(g) → Ir(s) + 7 CO(g) + 13/2 H2(g)", "electronic energy, and free energy at 200, 300 and 400 °C with each gas at 1 bar, in eV": {"rev-vdW-DF2": [9.52, 1.69, 0.4, -0.89], "r²SCAN+rVV10": [10.49, 2.66, 1.37, 0.07], "optB88-vdW": [9.11, 1.28, -0.01, -1.31], "RPBE": [8.65, 0.82, -0.47, -1.76]}, "agreement": "The functionals disagree on the sign at 300 °C, where they differ by up to 1.84 eV, or 327% of its mean size.", "by_other_methods": {"about": "Enthalpy at 298 K, partly from measurement. The gases and the solid's free atoms are in each method, in Gaussians, with rev-vdW-DF2's vibrations. The atoms condense by their elements' measured enthalpies of sublimation (CRC Handbook, 2000), and a compound forms from its elements in rev-vdW-DF2. It has no spin–orbit coupling, whose lowering of a heavy atom would put deposition further downhill. No rate or simulation uses it. Against the tabulated enthalpies of 12 reductions of gaseous halides and oxides by H₂, the mean absolute error was 0.46 eV (20% of the mean size) in ωB97M-V, 0.55 (23%) in ωB97M(2) and 0.35 (15%) in CCSD(T). So ωB97M-V missed our pass mark (0.5 eV and 15%). On the 26 reactions by which the slabs' methods were checked, the mean absolute error was 0.72 eV (21% of the mean size) in ωB97M-V, 0.85 (25%) in ωB97M(2) and 0.32 (9.4%) in CCSD(T). On the 3 that burn ligands, the mean absolute error was 1.68 eV (2.7% of the mean size) in ωB97M-V, 1.68 (2.7%) in ωB97M(2) and 0.32 (2.1%) in CCSD(T) (on the 1 that gave a value). No scored case had Rh or Ir.", "enthalpy_at_25_°C_eV": {"CCSD(T)": 6.46, "ωB97M-V": 6.51, "ωB97M(2)": 7.07}}}, "doses": [{"dose": "Ir(acac)(CO)2", "sum": "Ir(acac)(CO)2(g) + 3 O* → Ir(s) + 7 CO(g) + 7/2 H2(g)", "steps": [{"step": "Ir(acac)(CO)2(g) → Ir(acac)(CO)2*", "rev-vdW-DF2": [-4.36, 0.0, 3.6, 3.6, 3.6], "r²SCAN+rVV10": [-5.1, 0.0, 3.6, 3.6, 3.6], "optB88-vdW": [-4.24, 0.0, 3.6, 3.6, 3.6], "RPBE": [-1.97, 0.0, 3.6, 3.6, 3.6]}, {"step": "Ir(acac)(CO)2* → Ir(CO)2* + acac*", "rev-vdW-DF2": [-0.71, 0.06, 12.4, 12.5, 12.5], "r²SCAN+rVV10": [-0.69, 0.1, 11.9, 12.1, 12.2], "optB88-vdW": [-0.63, 0.04, 12.6, 12.7, 12.7], "RPBE": [-1.01, 0.0, 13.0, 13.1, 13.1], "bonds_at_the_saddle": "Ir–O 2.85 Å", "log10_prefactor": 13.0}, {"step": "acac* → CH3C(CH)O* + CH3CO*", "rev-vdW-DF2": [-0.55, 0.65, 6.5, 7.7, 8.5], "r²SCAN+rVV10": [-0.6, 0.68, 6.2, 7.4, 8.3], "optB88-vdW": [-0.56, 0.64, 6.7, 7.8, 8.6], "RPBE": [-0.72, 0.66, 6.5, 7.6, 8.5], "bonds_at_the_saddle": "C–C 2.10 Å", "log10_prefactor": 13.4}, {"step": "CH3C(CH)O* → CH3CO* + CH*", "rev-vdW-DF2": [-0.5, 1.0, 2.5, 4.3, 5.5], "r²SCAN+rVV10": [-0.59, 1.05, 2.0, 3.9, 5.2], "optB88-vdW": [-0.44, 1.09, 1.6, 3.5, 4.9], "RPBE": [-0.51, 1.11, 1.4, 3.4, 4.7], "bonds_at_the_saddle": "C–C 1.78 Å", "log10_prefactor": 13.1}, {"step": "Ir(CO)2* → Ir(CO)* + CO*", "rev-vdW-DF2": [-0.34, 0.08, 12.1, 12.2, 12.3], "r²SCAN+rVV10": [-0.41, 0.05, 12.3, 12.4, 12.5], "optB88-vdW": [-0.35, 0.06, 12.2, 12.3, 12.4], "RPBE": [-0.48, 0.05, 12.4, 12.5, 12.5], "bonds_at_the_saddle": "Ir–C 2.37 Å", "log10_prefactor": 12.9}, {"step": "CH3CO* → CH2CO* + H*", "times": "2", "rev-vdW-DF2": [0.04, 1.0, 3.5, 5.1, 6.2], "r²SCAN+rVV10": [0.0, 0.93, 4.3, 5.7, 6.8], "optB88-vdW": [0.1, 1.11, 2.3, 4.1, 5.4], "RPBE": [0.13, 1.13, 2.2, 4.0, 5.3], "bonds_at_the_saddle": "C–H 1.49 Å", "log10_prefactor": 13.9}, {"step": "CH2CO* → CO* + CH2*", "times": "2", "rev-vdW-DF2": [-1.27, 0.03, 12.3, 12.3, 12.3], "r²SCAN+rVV10": [-1.44, 0.0, 12.6, 12.6, 12.6], "optB88-vdW": [-1.28, 0.05, 12.1, 12.2, 12.2], "RPBE": [-1.38, 0.02, 12.4, 12.4, 12.4], "bonds_at_the_saddle": "C–C 1.54 Å", "log10_prefactor": 12.6}, {"step": "Ir(CO)* → Ir* + CO*", "rev-vdW-DF2": [-0.03, 0.45, 8.0, 8.8, 9.3], "r²SCAN+rVV10": [-0.07, 0.46, 7.9, 8.7, 9.3], "optB88-vdW": [-0.03, 0.46, 7.8, 8.6, 9.2], "RPBE": [-0.01, 0.52, 7.1, 8.1, 8.8], "bonds_at_the_saddle": "Ir–C 2.41 Å", "log10_prefactor": 12.7}, {"step": "CH2* → CH* + H*", "times": "2", "rev-vdW-DF2": [-0.4, 0.49, 8.3, 9.0, 9.6], "r²SCAN+rVV10": [-0.51, 0.47, 8.5, 9.3, 9.8], "optB88-vdW": [-0.3, 0.57, 7.5, 8.4, 9.0], "RPBE": [-0.27, 0.56, 7.5, 8.4, 9.1], "bonds_at_the_saddle": "C–H 1.22 Å", "log10_prefactor": 13.4}, {"step": "CH* → C* + H*", "times": "3", "rev-vdW-DF2": [0.05, 0.94, 4.4, 6.0, 7.1], "r²SCAN+rVV10": [-0.08, 0.89, 4.9, 6.4, 7.4], "optB88-vdW": [0.09, 0.99, 3.9, 5.5, 6.7], "RPBE": [0.12, 0.99, 3.9, 5.5, 6.7], "bonds_at_the_saddle": "C–H 1.51 Å", "log10_prefactor": 14.2}, {"step": "C* + O* → CO*", "times": "3", "rev-vdW-DF2": [-0.77, 1.3, -0.9, 1.5, 3.2], "r²SCAN+rVV10": [-0.7, 1.4, -1.9, 0.7, 2.5], "optB88-vdW": [-0.83, 1.34, -1.3, 1.1, 2.9], "RPBE": [-1.08, 1.45, -2.5, 0.2, 2.1], "bonds_at_the_saddle": "C–O 1.97 Å", "log10_prefactor": 13.0}, {"step": "CO* → CO(g)", "times": "7", "rev-vdW-DF2": [2.45, 2.45, -9.7, -5.3, -2.3], "r²SCAN+rVV10": [2.71, 2.71, -12.5, -7.6, -4.2], "optB88-vdW": [2.4, 2.4, -9.1, -4.8, -1.9], "RPBE": [2.14, 2.14, -6.4, -2.6, 0.1], "log10_prefactor": 16.2}, {"step": "2 H* → H2*, with no saddle by assumption", "times": "7/2", "note": "Many starts of H2* fell apart as they relaxed on the learned potential PET-MAD, so the simulation lets it split and rejoin with no saddle, beside any path that has one. DFT didn't test that.", "reaction_energy_eV": {"rev-vdW-DF2": 1.48, "r²SCAN+rVV10": 1.76, "optB88-vdW": 1.35, "RPBE": 1.31}}, {"step": "H2* → H2(g)", "times": "7/2", "rev-vdW-DF2": [0.06, 0.06, 11.6, 11.6, 11.5], "r²SCAN+rVV10": [0.07, 0.07, 11.5, 11.5, 11.4], "optB88-vdW": [0.07, 0.07, 11.4, 11.4, 11.4], "RPBE": [-0.02, 0.0, 12.4, 12.2, 12.1], "log10_prefactor": 12.1}, {"step": "Ir* → Ir(s)", "reaction_energy_eV": {"rev-vdW-DF2": -0.52, "r²SCAN+rVV10": -0.51, "optB88-vdW": -0.49, "RPBE": -0.47}}]}, {"dose": "H2O", "sum": "3 H2O(g) → 3 H2(g) + 3 O*", "steps": [{"step": "H2O(g) → H2O*", "times": "3", "rev-vdW-DF2": [-0.72, 0.0, 5.3, 5.2, 5.2], "r²SCAN+rVV10": [-0.9, 0.0, 5.3, 5.2, 5.2], "optB88-vdW": [-0.71, 0.0, 5.3, 5.2, 5.2], "RPBE": [-0.29, 0.0, 5.3, 5.2, 5.2]}, {"step": "H2* → H2(g)", "times": "3", "values": "as above"}, {"step": "H2O* + O* → 2 OH*", "times": "3", "rev-vdW-DF2": [-0.44, 0.33, 9.3, 9.7, 10.0], "r²SCAN+rVV10": [-0.52, 0.4, 8.5, 9.1, 9.4], "optB88-vdW": [-0.45, 0.33, 9.2, 9.6, 9.9], "RPBE": [-0.38, 0.28, 9.8, 10.1, 10.3], "bonds_at_the_saddle": "O–H 1.16 Å, H–O 1.27 Å", "log10_prefactor": 12.6}, {"step": "OH* → H* + O*", "times": "6", "rev-vdW-DF2": [-0.29, 0.95, 4.5, 5.9, 7.0], "r²SCAN+rVV10": [-0.32, 0.99, 4.1, 5.6, 6.7], "optB88-vdW": [-0.26, 1.01, 3.9, 5.4, 6.5], "RPBE": [-0.27, 1.06, 3.2, 4.9, 6.1], "bonds_at_the_saddle": "O–H 1.39 Å", "log10_prefactor": 14.3}, {"step": "2 H* → H2*, with no saddle by assumption", "times": "3", "values": "as above"}]}]}, "competing_reactions": {"fastest_steps_of_each_reactant_and_ligand": {"Ir(acac)(CO)2*": [{"step": "Ir(acac)(CO)2* → Ir(acac)(CO)* + CO*", "rev-vdW-DF2": [-0.58, 0.02, 12.5, 12.6, 12.6], "r²SCAN+rVV10": [-0.63, 0.0, 12.7, 12.7, 12.7], "optB88-vdW": [-0.56, 0.01, 12.7, 12.7, 12.7], "RPBE": [-0.76, 0.0, 12.9, 12.9, 12.9], "bonds_at_the_saddle": "Ir–C 2.34 Å", "log10_prefactor": 12.7}, {"step": "Ir(acac)(CO)2* → Ir(CO)2* + acac*", "values": "as above"}, {"step": "Ir(acac)(CO)2* → Ir(CH3C(O)CC(CH3)O)(CO)2* + H*", "rev-vdW-DF2": [-0.46, 1.04, 4.2, 5.9, 7.1], "r²SCAN+rVV10": [-0.48, 1.1, 3.5, 5.3, 6.6], "optB88-vdW": [-0.38, 1.12, 3.3, 5.2, 6.5], "RPBE": [-0.58, 0.93, 5.3, 6.8, 7.9], "bonds_at_the_saddle": "C–H 1.52 Å", "log10_prefactor": 15.0}, {"step": "Ir(acac)(CO)2* → Ir(acac)(CO)2(g)", "rev-vdW-DF2": [4.36, 4.36, -28.1, -20.1, -14.4], "r²SCAN+rVV10": [5.1, 5.1, -36.0, -26.6, -20.0], "optB88-vdW": [4.24, 4.24, -26.9, -19.1, -13.6], "RPBE": [1.97, 1.97, -2.7, 0.9, 3.4], "log10_prefactor": 18.3}], "H2O*": [{"step": "acac* + H2O* → Hacac* + OH*", "rev-vdW-DF2": [-0.14, 0.28, 9.7, 10.0, 10.3], "r²SCAN+rVV10": [-0.18, 0.31, 9.3, 9.8, 10.0], "optB88-vdW": [-0.14, 0.22, 10.3, 10.6, 10.7], "RPBE": [0.02, 0.39, 8.5, 9.1, 9.5], "bonds_at_the_saddle": "O–H 1.27 Å, O–H 1.16 Å", "log10_prefactor": 12.5}, {"step": "H2O* + O* → 2 OH*", "values": "as above"}, {"step": "H2O* → H2O(g)", "rev-vdW-DF2": [0.72, 0.72, 7.8, 9.0, 9.7], "r²SCAN+rVV10": [0.9, 0.9, 5.9, 7.4, 8.4], "optB88-vdW": [0.71, 0.71, 8.0, 9.1, 9.8], "RPBE": [0.29, 0.29, 12.4, 12.8, 13.0], "log10_prefactor": 15.3}], "acac*": [{"step": "acac* + H2O* → Hacac* + OH*", "values": "as above"}, {"step": "acac* → CH3C(O)CC(CH3)O* + H*", "rev-vdW-DF2": [-0.38, 0.55, 8.3, 9.2, 9.8], "r²SCAN+rVV10": [-0.44, 0.57, 8.1, 9.0, 9.7], "optB88-vdW": [-0.37, 0.57, 8.2, 9.1, 9.7], "RPBE": [-0.48, 0.51, 8.8, 9.6, 10.1], "bonds_at_the_saddle": "C–H 1.49 Å", "log10_prefactor": 14.1}, {"step": "acac* → CH3C(CH)O* + CH3CO*", "values": "as above"}], "CO*": [{"step": "CO* → CO(g)", "values": "as above"}, {"step": "CO* → C* + O*", "rev-vdW-DF2": [0.77, 2.07, -9.9, -6.1, -3.5], "r²SCAN+rVV10": [0.7, 2.1, -10.2, -6.4, -3.7], "optB88-vdW": [0.83, 2.17, -11.0, -7.0, -4.3], "RPBE": [1.08, 2.54, -14.8, -10.2, -7.0], "bonds_at_the_saddle": "C–O 1.97 Å", "log10_prefactor": 12.1}]}, "the_precursor_alone": {"about": "One dose and purge of the precursor on the clean face at 400 °C, in rev-vdW-DF2's simulation.", "gases_given_off_less_taken_up_per_nm2": {"CO(g)": 16, "H2(g)": 14, "Ir(acac)(CO)2(g)": -4.5, "CH2CO(g)": 1.8, "C2H2(g)": 0.34, "CH3CHO(g)": 0.13}, "left_on_each_nm2": {"C2*": 5.5}, "one_of_its_routes": "Ir(acac)(CO)2(g) → Ir(s) + 2 CH2CO(g) + 2 CO(g) + 3/2 H2(g) + 1/2 C2*", "steps": [{"step": "Ir(acac)(CO)2(g) → Ir(acac)(CO)2*", "values": "as above"}, {"step": "Ir(acac)(CO)2* → Ir(CO)2* + acac*", "values": "as above"}, {"step": "acac* → CH3C(CH)O* + CH3CO*", "values": "as above"}, {"step": "CH3C(CH)O* → CH3CO* + CH*", "values": "as above"}, {"step": "Ir(CO)2* → Ir(CO)* + CO*", "values": "as above"}, {"step": "CH3CO* → CH2CO* + H*", "times": "2", "values": "as above"}, {"step": "CH2CO* → CH2CO(g)", "times": "2", "rev-vdW-DF2": [2.22, 2.22, -6.1, -2.2, 0.6], "r²SCAN+rVV10": [2.44, 2.44, -8.5, -4.1, -1.1], "optB88-vdW": [2.17, 2.17, -5.6, -1.8, 0.9], "RPBE": [1.55, 1.55, 1.0, 3.7, 5.6], "log10_prefactor": 17.3}, {"step": "Ir(CO)* → Ir* + CO*", "values": "as above"}, {"step": "CO* → CO(g)", "times": "2", "values": "as above"}, {"step": "CH* → C* + H*", "times": "1/2", "values": "as above"}, {"step": "CH* + C* → CHC*", "times": "1/2", "rev-vdW-DF2": [-0.23, 1.12, 1.4, 3.5, 4.9], "r²SCAN+rVV10": [-0.16, 1.18, 0.8, 3.0, 4.5], "optB88-vdW": [-0.19, 1.12, 1.4, 3.4, 4.9], "RPBE": [-0.15, 1.17, 0.9, 3.0, 4.5], "bonds_at_the_saddle": "C–C 2.28 Å", "log10_prefactor": 13.3}, {"step": "CHC* → C2* + H*", "times": "1/2", "rev-vdW-DF2": [0.2, 1.07, 3.0, 4.9, 6.1], "r²SCAN+rVV10": [0.09, 1.04, 3.3, 5.1, 6.3], "optB88-vdW": [0.26, 1.13, 2.4, 4.3, 5.7], "RPBE": [0.26, 1.14, 2.4, 4.3, 5.6], "bonds_at_the_saddle": "C–H 1.53 Å", "log10_prefactor": 14.3}, {"step": "2 H* → H2*, with no saddle by assumption", "times": "3/2", "values": "as above"}, {"step": "H2* → H2(g)", "times": "3/2", "values": "as above"}, {"step": "Ir* → Ir(s)", "values": "as above"}]}, "by_thermodynamics": {"about": "Each reactant's most favourable overall reaction by itself or with the film, whatever its rate, among the calculated solids and this network's gases, by rev-vdW-DF2's free energy at 300 °C.", "Ir(acac)(CO)2": {"reaction": "Ir(acac)(CO)2(g) → Ir(s) + 13/4 C(s) + 2 CO2(g) + 7/4 CH4(g)", "electronic energy, and free energy at 200, 300 and 400 °C with each gas at 1 bar, in eV": {"rev-vdW-DF2": [-2.57, -4.21, -4.52, -4.82], "r²SCAN+rVV10": [-2.59, -4.23, -4.54, -4.84], "optB88-vdW": [-2.44, -4.08, -4.39, -4.69], "RPBE": [-2.17, -3.81, -4.12, -4.43]}, "agreement": "The functionals agree on the sign at 300 °C, where they differ by up to 0.42 eV, or 10% of its mean size."}, "H2O": "none"}, "decomposition_in_the_gas": {"method": "Single points in Gaussian bases in our DFT code, on PBE0-D3(BJ) structures, for the single steps that a search with the learned potential OrbMol-v2 found likeliest. Saddles have transition-state theory's rates, and bonds that break without one a ceiling, from rejoining at every collision. The rates are for 10 Pa of the vapour in 100 Pa of N2, and are forward ones alone, so less is lost where the products rejoin. Surfaces, chains and routes of several steps aren't counted, and can be far faster. Against 5 measured rates of silanes' and aluminium alkyls' eliminations at high pressure, the rates were off by a mean factor of 18.1 in ωB97M-V, 19.8 in PBE0-D3(BJ) and 86.0 in r²SCAN-D4. As free-energy barriers, in ωB97M-V, 8 differences between them of over 0.2 eV (0.68 on average) were 29% off, and 100% had the right sign. So ωB97M-V missed our pass mark (tenfold, with differences under 50% off and 85% right in sign). No transition metal's rate was checked, nor the slowing at low pressure. These rates aren't in the simulation.", "Ir(acac)(CO)2": {"fastest_at_400_°C": "Ir(acac)(CO)2 → Ir(acac)(CO) + CO", "log10 of a ceiling on the calculated channels' forward rate per second at 200, 300 and 400 °C": {"ωB97M-V": [-11.7, -6.4, -2.7], "PBE0-D3(BJ)": [-14.8, -9.0, -5.0], "r²SCAN-D4": [-15.8, -9.8, -5.7], "ωB97M(2)": [-13.8, -8.1, -4.2], "CCSD(T)": [-12.9, -7.4, -3.6]}}, "H2O": {"fastest_at_400_°C": "H2O → OH + H", "log10 of a ceiling on the calculated channels' forward rate per second at 200, 300 and 400 °C": {"ωB97M-V": [-45.4, -36.0, -29.4], "PBE0-D3(BJ)": [-44.1, -35.0, -28.5], "r²SCAN-D4": [-44.1, -34.9, -28.5], "ωB97M(2)": [-45.7, -36.3, -29.6], "CCSD(T)": [-45.7, -36.3, -29.6]}}}}, "simulated_growth": {"about": "Simulated every 25 °C. Growth is the metal's atoms a nm² in the last cycle, and counts from 0.15. It's unlimited, as in chemical vapour deposition, if it's over 30 or if a dose of the precursor by itself still deposits over a quarter as much after 200 to 1,900 s of it, on the shared steps, which lack any traps or routes that this cycle's add. That deposit may then still be changing, by tenfold or more. What one reactant deposits otherwise is named at about that share, and etching is a net loss of the metal. Such rates assume an endless supply of gas. Self-limited growth needn't be saturated, since the cycle may clear the residues that stop a reactant by itself. A window is where growth is self-limited, the metal's share of the deposit is within 9 at.% of the film's, the precursor doesn't go on depositing with its residues, and no foreign solid is named. One is named only if it's favoured at the end of every dose (in unlimited growth, of the precursor's), among the elements and the incomplete set of compounds, nearly all binary, that were calculated. The face also has to hold over one atom a nm² of each of its foreign elements, even if only in whole ligands, so a solid may be favoured within a window too. Of several, the one that gains most for each of its atoms is named, though another may be more stable. All four functionals put every checked deposition from a halide, a carbonyl or RuO4 too far uphill, by about half of its enthalpy's mean size, so a lack of growth, or etching, may be false even where they agree.", "doubt": "In the model all sites are alike, and each fragment and top has the best place that was found, so on this face every site can act as the step's edge, and the terraces have no paths of their own. As the precursor lands, a ligand already lets go of much of its hold on the metal, so its binding includes that, and its first barriers aren't those of the whole molecule. Whether a search finds such a form is partly chance, and can make similar precursors' binding differ by over 2 eV. The precursor's carbon has no sink in the model's main runs, so any that stays shuts the face, and limits the growth by assumption. A lack of deposition by the precursor alone, or a window's upper end, is therefore no sign that it's stable. In the other limit, if its carbon can also become graphite with no barrier, which may be too easy, the precursor alone first goes on depositing at 200 °C in rev-vdW-DF2. Only bare C atoms and chains become graphite, so any other fragments can jam the face, and delay that by over 100 K. Whether rev-vdW-DF2 has a window rests on which adsorbates are assumed to crowd each other.", "rev-vdW-DF2": {"outcomes": {"50 to 150 °C": "no growth of Ir, with solid C favoured", "175 °C": "self-limited growth, with solid C favoured", "200 to 650 °C": "self-limited growth"}, "°C": [100, 150, 200, 250, 300, 350, 400], "Ir in a cycle": [0, 0.027, 3.9, 4.4, 4.8, 5.7, 5.9], "Ir from the precursor alone, with no sink for its carbon": [0, 0, 0, 0.0083, 0, 0.0052, 0.01], "Ir from the precursor alone, if its residues can form solids, and its carbon graphite, with no barrier": [0, 0.021, 5.5, 8.6, 17, 120, 1000], "still_changing_in_the_last_cycle": "150 °C", "earlier_cycles_that_did_grow_where_the_last_doesn't,_if_ten_or_more": {"75 °C": 11}, "C left in broken ligands by its first dose": [11, 19, 18, 14, 11, 11, 11], "at_150_°C_where_the_cycles_give_no_growth": {"left_on_each_nm2": {"CH3C(CH)O*": 5.2, "H*": 4.2, "O*": 3.4, "CHC(C)O*": 0.25}, "most_limiting_step": "None was confirmed. Making CH2C(O)CC(CH)O* → CH2C(O)CCO* + CH* ten times faster both ways raises the growth a few cycles later from 0.022 to 0.064, the most of 23 tried that pile up no residue, but that gain fades. Over the last 20 of 200 more cycles the mean growth is 0.0015 with that haste, and 0.0022 without. No other step was followed so long."}}, "r²SCAN+rVV10": {"outcomes": {"50 to 175 °C": "no growth of Ir, with solid C favoured", "200 to 225 °C": "self-limited growth, with solid C favoured", "250 to 650 °C": "self-limited growth"}, "°C": [100, 150, 200, 250, 300, 350, 400], "Ir in a cycle": [0, 0.013, 0.2, 4.2, 4.5, 5.5, 6.8], "Ir from the precursor alone, with no sink for its carbon": [0.011, 0, 0, 0.0056, 0.016, 0.0093, 0.019], "Ir from the precursor alone, if its residues can form solids, and its carbon graphite, with no barrier": [0.012, 0, 0.024, 5.7, 9.2, 27, 180], "still_changing_in_the_last_cycle": "75 and 175 °C", "where_the_layer_swings_from_cycle_to_cycle_so_that_the_last_ones'_mean_is_given": "200 °C", "C left in broken ligands by its first dose": [9.6, 12, 19, 18, 14, 12, 13], "at_175_°C_where_the_cycles_give_no_growth": {"left_on_each_nm2": {"CH3C(CH)O*": 4.0, "O*": 3.6, "H*": 2.7, "CH2C(O)CC(CH)O*": 0.85}, "most_limiting_step": "None was confirmed. Making CH2C(O)CC(CH)O* → CH2C(O)CCO* + CH* ten times faster both ways raises the growth a few cycles later from 0.072 to 0.16, the most of 23 tried that pile up no residue, but that gain fades. Over the last 20 of 200 more cycles the mean growth is 0.027 with that haste, and 0.026 without. No other step was followed so long."}}, "optB88-vdW": {"outcomes": {"50 to 175 °C": "no growth of Ir, with solid C favoured", "200 °C": "self-limited growth, with solid C favoured", "225 to 275 °C": "self-limited growth", "300 to 650 °C": "unlimited growth, with solid C favoured"}, "°C": [100, 150, 200, 250, 300, 350, 400], "Ir in a cycle": [0, 0.025, 4.6, 5.0, 7.7, 15, 35], "Ir from the precursor alone, with no sink for its carbon": [0, 0, 0.028, 0.29, 2.6, 8.1, 25], "Ir from the precursor alone, if its residues can form solids, and its carbon graphite, with no barrier": [0, 0, 0.03, 8.1, 15, 42, 290], "earlier_cycles_that_did_grow_where_the_last_doesn't,_if_ten_or_more": {"50 °C": 11, "175 °C": 22}, "C left in broken ligands by its first dose": [12, 20, 19, 13, 12, 11, 11], "at_175_°C_where_the_cycles_give_no_growth": {"left_on_each_nm2": {"CH3C(CH)O*": 5.5, "O*": 4.1, "CH2C(O)CC(CH)O*": 0.086}, "most_limiting_step": "CH2C(O)CC(CH)O* → CH2C(O)CCO* + CH*, in the dose and purge of H2O. Its barrier on the bare face is 1.35 eV. Made ten times faster both ways, it raises the growth a few cycles later from 0.005 to 0.94, the most of 4 tried that pile up no residue. Over the last 20 of 200 more cycles the mean growth is 0.94 with that haste, and 0.0038 without."}}, "RPBE": {"outcomes": {"50 to 175 °C": "no growth of Ir, with solid C favoured", "200 to 275 °C": "self-limited growth, with solid C favoured", "300 to 650 °C": "self-limited growth"}, "°C": [100, 150, 200, 250, 300, 350, 400], "Ir in a cycle": [0, 0.0094, 0.26, 2.2, 4.9, 5.3, 5.6], "Ir from the precursor alone, with no sink for its carbon": [0, 0, 0, 0, 0, 0, 0], "Ir from the precursor alone, if its residues can form solids, and its carbon graphite, with no barrier": [0, 0, 2.6, 7.0, 36, 780, 11000], "C left in broken ligands by its first dose": [8.7, 14, 15, 12, 11, 11, 11], "at_175_°C_where_the_cycles_give_no_growth": {"left_on_each_nm2": {"O*": 3.6, "CH3C(CH)O*": 3.0, "C2*": 1.6, "CHC*": 0.92}, "most_limiting_step": "C2* + O* → CCO*, in the dose and purge of H2O. Its barrier on the bare face is 2.02 eV. Made ten times faster both ways, it raises the growth a few cycles later from 0.055 to 0.12, the most of 25 tried that pile up no residue. Over the last 20 of 200 more cycles the mean growth is 0.093 with that haste, and 0.055 without."}}, "rev-vdW-DF2, if every adsorbate crowds every other": {"50 to 350 °C": "no growth of Ir, with solid C favoured", "375 to 650 °C": "unlimited growth, with solid C favoured"}}, "one_simulated_cycle": {"about": "Cycle 3 of rev-vdW-DF2's simulation at 300 °C, on each nm². Only the largest amounts are given.", "doses": [{"dose": "Ir(acac)(CO)2", "gases_given_off_less_taken_up": {"CO(g)": 20, "H2(g)": 14, "Ir(acac)(CO)2(g)": -4.8, "H2O(g)": 1.5, "CH2CO(g)": 0.91, "CH3CHO(g)": 0.33, "CO2(g)": 0.19}, "left_after_its_purge": {"C2*": 5.2, "O*": 0.49, "CHC*": 0.14, "H*": 0.11}}, {"dose": "H2O", "gases_given_off_less_taken_up": {"H2(g)": 25, "H2O(g)": -25, "CO2(g)": 10, "CO(g)": 0.68}, "left_after_its_purge": {"O*": 4.4}}]}, "simulated_window_up_to_400_°C": {"rev-vdW-DF2": "200 to 400 °C", "r²SCAN+rVV10": "250 to 400 °C", "optB88-vdW": "225 to 275 °C", "RPBE": "300 to 400 °C", "agreement": "All have one, but no temperature is in all of them.", "rev-vdW-DF2, if every adsorbate crowds every other": "none", "what the precursor's own deposition leaves of each window if its carbon can also become graphite with no barrier": {"rev-vdW-DF2": "none", "r²SCAN+rVV10": "none", "optB88-vdW": "none", "RPBE": "none"}, "caveat": "Within rev-vdW-DF2's window, a long dose of the precursor by itself favours solid C. It might go on decomposing on that solid, which the model can't show, so a real window may end far lower.", "solids_within_a_cycle": "At 300 °C rev-vdW-DF2 favours solid C after Ir(acac)(CO)2, by 1.12 eV an atom. The model keeps such atoms on top, for another dose to remove, so a real film may be less pure, or that solid.", "self-limited growth, without the window's other conditions": {"rev-vdW-DF2": "175 to 400 °C", "r²SCAN+rVV10": "200 to 400 °C", "optB88-vdW": "200 to 275 °C", "RPBE": "200 to 400 °C"}}}